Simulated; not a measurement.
{"formula": "NaLiCeF6", "space_group": "P-31c", "property": "electric field gradients and quadrupole couplings", "method": {"name": "r²SCAN", "program": "dft", "known_error": "In our tests on 74 crystals, 83 quadrupole couplings of various elements lay typically 10% from the measured ones, and within 25% four times in five, though small ones can be far off."}, "notes": ["The gradients are for atoms at rest. Vzz is the tensor's principal value of largest size. A coupling is the size of eQVzz/h, for the isotope's tabulated quadrupole moment Q (Stone, IAEA, INDC(NDS)-0833, 2021).", "Spin–orbit coupling is left out, which can move the gradients at and beside Ce. In our tests it moved some heavy elements' by next to nothing, and Bi's in Bi₂Se₃ by over half.", "The remaining notes are on the crystal's structure and ground state.", "The gap of a halide in r²SCAN is typically 25 to 35% too narrow, by our tests."], "caution": "Some of these results are doubtful; see the notes after them.", "structure": {"cell": {"a": 5.513, "c": 9.482}, "sites": [["Na", "2b", 0, 0, 0], ["Li", "2c", "1/3", "2/3", 0.25], ["Ce", "2d", "2/3", "1/3", 0.25], ["F", "12i", 0.0185, 0.3589, 0.1346]], "relaxed_in": "r²SCAN", "starting_structure": "a calculated one from the Alexandria database"}, "values": {"sites": {"Na": {"Vzz_1e21_V_per_m2": 0.23, "asymmetry": 0.0, "Vzz_axis": "along c", "isotope": "23Na", "quadrupole_coupling_size_MHz": 0.568, "highest_NQR_line_MHz": 0.284}, "Li": {"Vzz_1e21_V_per_m2": -0.045, "asymmetry": 0.0, "isotope": "7Li", "quadrupole_coupling_size_MHz": 0.043, "highest_NQR_line_MHz": 0.022}, "Ce": {"Vzz_1e21_V_per_m2": 18.9, "asymmetry": 0.0}, "F": {"Vzz_1e21_V_per_m2": 2.49, "asymmetry": 0.94}}}, "ground_state": {"method": "r²SCAN", "program": "dft", "energy_above_hull_meV_per_atom": 62, "magnetic_order": "none"}, "notes_on_the_results": {"notes": ["Where the asymmetry is near 1, Vzz's sign and axis say little."]}, "run_times": {"this_property": ["r²SCAN single point with electric field gradients (18 atoms, 196 k-points): 36 s on 4 vCPUs (Intel Xeon)."]}}